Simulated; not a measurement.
{"formula": "BiGaIr2S6", "space_group": "P2_1/m", "property": "refractive index and optical absorption", "method": {"name": "r²SCAN with spin–orbit coupling, by independent particles, with the shift that would give HSE06's gap without the coupling, and without excitons, local fields or phonons", "program": "dft", "known_error": "In our tests it missed 15 measured gaps of compounds of Tl, Pb or Bi by 0.4 eV on average, mostly too low, and eight refractive indices were 4% too high."}, "notes": ["Each transition is smeared by 0.1 eV, which limits how well an onset is placed.", "The onsets share the error of HSE06's gap. In our tests on nine compounds of Pd, Pt or Ir without moments, none an oxide, fluoride or chloride, HSE06 missed the measured gap by 0.3 eV on average, either way."], "caution": "The crystal's structure or ground state is in some doubt; see the notes after the results.", "values": {"refractive_index_at_long_wavelengths": 3.25, "electronic_permittivity": 10.6, "refractive_index_at_589_nm": 3.86, "refractive_index_at_589_nm_by_polarisation": {"at 21° from c": 3.68, "at 47° from a": 3.85, "along b": 4.04}, "birefringence_at_long_wavelengths": 0.334, "birefringence_at_589_nm": 0.36, "abbe_number": null, "onset_of_direct_absorption_at_1_per_μm_eV": 1.69, "onset_above_band_gap_eV": 0.13, "onset_of_direct_absorption_at_10_per_μm_eV": 2.12, "direct_absorption_at_589_nm_per_μm": 9.8, "efficiency_of_an_ideal_solar_cell_0.5_μm_thick_by_direct_absorption_percent": 26.1}, "structure": {"cell": {"a": 10.56, "b": 3.683, "c": 11.565, "beta": 116.24}, "sites": [["Bi", "2e", 0.0995, 0.25, 0.372], ["Ga", "2e", 0.6623, 0.25, 0.9211], ["Ir", "2e", 0.2516, 0.25, 0.7526], ["Ir", "2e", 0.4572, 0.25, 0.3532], ["S", "2e", 0.0499, 0.25, 0.7963], ["S", "2e", 0.2537, 0.25, 0.1446], ["S", "2e", 0.4587, 0.25, 0.7228], ["S", "2e", 0.6322, 0.25, 0.5699], ["S", "2e", 0.6399, 0.25, 0.107], ["S", "2e", 0.8554, 0.25, 0.3917]], "relaxed_in": "r²SCAN", "starting_structure": "a calculated one from the Open Quantum Materials Database"}, "ground_state": {"method": "r²SCAN", "program": "dft", "energy_above_hull_meV_per_atom": 28, "magnetic_order": "none"}, "notes_on_the_results": {"notes": ["Every transition is moved up by 0.58 eV, which without the coupling would make the least direct gap 1.98 eV, as in HSE06. The coupling narrows r²SCAN's least direct gap by 0.28 eV, to 1.11 eV, which the shift makes 1.69 eV. It narrows r²SCAN's band gap by 0.08 eV, and the same change turns the 1.64 eV in HSE06 into 1.56 eV.", "The polarisations' onsets lie close together: their spread, from where one reaches 1 per μm to where all do, is 0.03 eV.", "Up to 9 eV, the mean ε₂, smoothed, has a peak of 12 at 4.7 eV.", "Light of 589 nm lies above the direct gap, so the index there is the real part of a complex one, which we haven't tested and which can change fast with the wavelength. The mean index doesn't rise from 656 nm to 486, where it is 3.77 and 3.76, so it has no Abbe number.", "Sunlight (AM1.5G) offers 26.8 mA/cm² above the band gap of 1.56 eV, of which a film 500 nm thick on a mirror, with no reflection at its front, absorbs 22.5 by direct transitions. With only the radiative loss of a perfect absorber with that gap, a film's efficiency would be 26.1%.", "Without the coupling, by the same functional and shift, absorption would reach 1 per μm at 1.99 eV, which is 0.35 eV above its band gap of 1.64 eV; the spread between polarisations would be 0.11 eV; at 589 nm the absorption would be 2.5 per μm and the index 3.85; a film's efficiency would be 17.7%.", "The remaining notes are on the crystal's structure and ground state.", "Spin–orbit coupling narrows the gap in r²SCAN little, if at all. In our tests on such compounds of Pb, Bi or Po, that gap was typically 20 to 30% narrower than HSE06's, which may itself be too wide."]}, "run_times": {"this_property": ["r²SCAN single point (20 atoms, 24 k-points): 22 s on 4 vCPUs (AMD EPYC).", "r²SCAN single point (20 atoms, 100 k-points): 16 s on 16 vCPUs (AMD EPYC).", "HSE06 single point with band energies (20 atoms, 48 k-points, bands at 6 k-points): 45 s on 32 vCPUs (AMD EPYC).", "r²SCAN+SOC single point with band energies (20 atoms, 24 k-points, with a search for the band edges over many further k-points): 41 s on 16 vCPUs (AMD EPYC).", "r²SCAN+SOC single point with independent-particle optics (20 atoms, 70 k-points, 560-point k-mesh for the optics, 196 empty bands): 39 min on 32 vCPUs (AMD EPYC).", "r²SCAN single point with independent-particle optics (20 atoms, 70 k-points, 560-point k-mesh for the optics, 98 empty bands): 3.5 min on 16 vCPUs (AMD EPYC).", "r²SCAN single point with independent-particle optics (20 atoms, 48 k-points, 98 empty bands): 25 min on 4 vCPUs (AMD EPYC).", "Together these used 24 vCPU-hours."]}}